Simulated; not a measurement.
{"formula": "MgPtIrO6", "space_group": "P-31c", "property": "relaxed structure and formation energy", "method": {"name": "r²SCAN", "program": "our DFT code", "known_error": "On oxides and halides in our tests, it missed measured formation enthalpies by 0.07 eV per atom and volumes by 1% on average. Its competing phases and elements may have used any of our builds. Put on one zero, their energies agreed within 0.13 meV per atom in nine of ten, but about one magnetic run in fifty ended in another state."}, "notes": ["A learned potential took the relaxation's first steps, and DFT finished it. No distortion of lower symmetry was looked for, except any that an order of spins or orbitals brings, so the crystal may be unstable against one.", "The values with spin–orbit coupling rest on a further run, with no atom moved and the spins started along c. All the others leave it out. In our tests on six compounds, our DFT code and VASP differed by 0.01 eV per atom on average in the coupling's effect on the formation energy.", "The hull is built from a list of measured and predicted phases of these elements, in the same method. Most of those were relaxed by a learned potential and then loosely by DFT, which in a few left the potential's cell as it was.", "In our tests the cohesive energies of 22 transition metals missed by 0.4 eV per atom on average, and a compound carries its elements' errors in proportion.", "The formation energy is relative to hcp Mg, fcc Pt, fcc Ir and O₂ molecules.", "Our list of phases has no other structure of this formula, so none was compared.", "Its gap is called direct or indirect in the zone of the magnetic cell, which is twice as large as the crystal's primitive cell and folds its bands.", "Its band edges weren't searched for again with spin–orbit coupling, so its gap with that may be too wide. Its two gaps alone don't show whether spin–orbit coupling has inverted the bands.", "With spin–orbit coupling a gap in r²SCAN is usually too narrow, unless the bands are inverted, so it needn't be nearer the real one than the gap without.", "The magnetic orders were compared without spin–orbit coupling, which is strong on Ir, and can change which is lowest.", "r²SCAN can choose the wrong magnetic order, or give one to a crystal that really has none."], "caution": "Some of these results are doubtful; see the notes after them.", "values": {"formation_energy_eV_per_atom": -1.148, "energy_above_hull_meV_per_atom": 75, "cohesive_energy_eV_per_atom": 4.65, "band_gap_eV": 0.39, "gap_is_direct": false, "least_direct_gap_eV": 0.42, "density_g_per_cm3": 8.43, "volume_Å3_per_atom": 11.11, "magnetic_order": "antiferromagnetic", "net_moment_μB_per_formula_unit": 0.0, "formation_energy_with_spin_orbit_eV_per_atom": -1.17, "band_gap_with_spin_orbit_eV": 0.25, "dimensions_of_bonding": 3, "is_polar": false, "nearest_neighbours_Å": {"Ir–O": 1.94, "Pt–O": 2.0, "Mg–O": 2.13}, "neighbours": {"Mg": "6 O at 2.13 Å [MgO₆ octahedron, angles 87 to 93°]", "Pt": "6 O at 2.00 Å [PtO₆ octahedron, angles 81 to 95°]", "Ir": "6 O at 1.94 Å [IrO₆ octahedron, angles 85 to 93°]", "O": "1 Ir at 1.94 Å, 1 Pt at 2.00 Å and 1 Mg at 2.13 Å"}, "shortest_distances_of_other_pairs_Å": {"Pt–Ir": 2.95, "Mg–Pt": 3.69, "Mg–Ir": 3.69}, "lowest_mixture_of_other_formulas": [{"formula": "MgIr2O6", "space_group": "P4_2/mnm", "share_of_atoms": 0.5, "formation_energy_eV_per_atom": -1.348, "structure_is_by_analogy": true}, {"formula": "PtO2", "space_group": "Pnnm", "share_of_atoms": 0.25, "formation_energy_eV_per_atom": -0.625, "structure_is_from": "the Materials Project"}, {"formula": "Mg2PtO4", "space_group": "C2", "share_of_atoms": 0.194, "formation_energy_eV_per_atom": -2.009, "structure_is_by_analogy": true}, {"formula": "O2", "space_group": "C2/m", "share_of_atoms": 0.056, "formation_energy_eV_per_atom": -0.028, "structure_is_from": "the Materials Project"}], "energy_above_that_mixture_meV_per_atom": 75}, "structure": {"cell": {"a": 5.107, "c": 8.853}, "sites": [["Mg", "2b", 0, 0, 0], ["Pt", "2c", "1/3", "2/3", 0.25], ["Ir", "2d", "2/3", "1/3", 0.25], ["O", "12i", 0.009, 0.3536, 0.6313]], "relaxed_in": "r²SCAN", "before_relaxation": {"source": "a calculated one from the Alexandria database", "space_group": "P-31c", "cell": {"a": 5.171, "c": 8.992}, "sites": [["Mg", "2b", 0, 0, 0], ["Pt", "2c", "1/3", "2/3", 0.25], ["Ir", "2d", "2/3", "1/3", 0.25], ["O", "12i", 0.0077, 0.3534, 0.631]]}}, "notes_on_the_results": {"notes": ["Through its 6 O, Mg shares corners with 6 Pt and 6 Ir. Through its 6 O, Pt shares edges with 3 Ir, and corners with 6 Mg. Through its 6 O, Ir shares edges with 3 Pt, and corners with 6 Mg.", "The magnetic order is undecided, since the states that were compared may fill their orbitals differently.", "In its magnetic order, a distortion strains the crystal by up to 0.3%, which is averaged out in the structure that is given.", "Without a U, the gap in r²SCAN of a compound with moments on an open d shell can be several times too narrow."]}, "run_times": {"relaxation_and_ground_state": ["The learned potential PET-MAD, first guess at the structure, which DFT may not use (18 atoms): 15 s on 4 vCPUs (AMD EPYC).", "Our DFT code, r²SCAN single point, 2 runs (18 atoms): 11 s (196 k-points, light settings) and 12 s (48 k-points, spin-polarised) on 4 vCPUs (AMD EPYC).", "Our DFT code, r²SCAN single point, 13 runs (spin-polarised): from 7 s (18 atoms, 196 k-points, light settings) to 53 s (36 atoms, 300 k-points) on 16 vCPUs (AMD EPYC), summing to 3.5 min.", "Our DFT code, r²SCAN relaxation, 3 runs (spin-polarised): from 14 s (18 atoms, 144 k-points, 6 steps) to 24 s (36 atoms, 54 k-points, 5 steps) on 16 vCPUs (AMD EPYC), summing to 52 s.", "Our DFT code, r²SCAN single point with band energies, 4 runs (36 atoms, spin-polarised): from 18 s (45 k-points, bands at 15 k-points) to 92 s (300 k-points, bands at 131 k-points) on 16 vCPUs (AMD EPYC), summing to 4.0 min.", "Our DFT code, r²SCAN+SOC single point with band energies (36 atoms, 45 k-points, bands at 15 k-points): 67 s on 16 vCPUs (AMD EPYC).", "Together these used 2.6 vCPU-hours."]}}